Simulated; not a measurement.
{"formula": "InAl3P4", "space_group": "P-43m", "property": "a dopant's or impurity's charge states, levels and formation energy", "of": {"defect": "Gd on Al's site"}, "series": ["Guests on Al's site in InAl3P4 (P-43m)", "Gd on Al's site in different crystals"], "results": {"r²SCAN": {"method": {"name": "r²SCAN supercell at one k-point, searched from several starting structures in PBEsol, corrected for its size, and set against HSE06's band edges, with the energies of the states that are stable or nearly so from a larger supercell of 96 atoms, with the 4f electrons of Gd held in the core, as many as Gd³⁺ has", "program": "VASP 6.6.1 for the supercells and the alignment of the band edges, and our DFT code for the host's permittivities, gap in HSE06 and competing phases, with our own scripts for the search, the relaxations and the size correction", "known_error": "As it's run here, against 16 measured levels of s and p elements on a site (12 in Si or Ge), this method was 0.09 eV off on average, or 7% of the gap (34% at worst), where guessing mid-gap is 31% off. That passed our mark. It gave no value for 2 more. The tests of the method as it's run here weren't blind: the calculation, and our rules for which values count, were refined after results on those cases had been seen, though nothing was fitted to them. Any level at which the 4f shell of Gd gains or loses an electron is missing, and so is any charge that needs one. Formation energies were checked only for 8 interstitial 3d metals in Si, and were 0.43 eV (16%) from measured ones on average, and mostly too low.", "formation_energies": "They are VASP's, all raised by 0.07 eV, which is our DFT code's difference from it on single points at a charge of 0, each with its own elements. That is because VASP's PAW files here are lighter."}, "values": {"host_band_gap_in_HSE06_eV": 2.4, "stable_charges": [0], "transition_levels": [], "formation_energy_with_fermi_level_at_valence_band_top_eV": {"+1": 2.43, "0": 2.03, "-1": 4.8, "-2": 7.83}, "formation_energy_with_fermi_level_in_mid_gap_eV": 2.03, "growth_for_these_energies": {"favours_the_defect": "most", "chemical_potentials_from_elements_at_0_K_eV": {"Gd": -2.93, "Al": -0.74}, "in_equilibrium_with": ["the phases into which the crystal would decompose, in its place", "solid AlP from the Materials Project", "solid GdP from the Materials Project"]}}, "bader_charges": {"method": "Bader's partition of r²SCAN's density in our DFT code, on VASP's structures and spins, in units of e. They are usually much smaller than formal charges.", "by_the_cell's_charge": {"0": {"guest": 1.72, "atom_that_it_replaces": 2.2, "nearest_neighbours": [{"element": "P", "count": 4, "mean_charge": -1.78, "in_the_perfect_crystal": -1.89}]}}}, "second_code": {"method": "Our DFT code repeated the stable states in r²SCAN as single points on VASP's structures and spins, with its own PAW files and its own energies of the elements. It then searched each for a lower electronic state, with the spin free and the atoms held. The structures, the band edges, any change in a larger supercell and any hydrogen-like estimate are taken from the first calculation, so those aren't checked.", "formation_energy_from_the_elements_in_mid_gap": {"VASP_eV": -0.23, "dft_eV": -0.16, "difference_as_percent": 29.9}, "search_by_charge": {"0": "It found no state more than 0.05 eV lower."}}}, "HSE06": {"method": {"name": "HSE06 supercell at one k-point, with the atoms relaxed from where r²SCAN left them after a search in PBEsol, and corrected for its size, with r²SCAN's changes of energy in a larger supercell of 96 atoms, with the 4f electrons of Gd held in the core, as many as Gd³⁺ has", "program": "Our DFT code, after the semilocal runs in VASP 6.6.1, with our own scripts for the search, the relaxations and the size correction", "known_error": "As it's run here, against 18 measured levels of s and p elements on a site (13 in Si or Ge), this method was 0.08 eV off on average, or 9% of the gap (36% at worst), and mostly too high, where guessing mid-gap is 32% off. That passed our mark. The tests of the method as it's run here weren't blind: the calculation, and our rules for which values count, were refined after results on those cases had been seen, though nothing was fitted to them. Any level at which the 4f shell of Gd gains or loses an electron is missing, and so is any charge that needs one."}, "values": {"host_band_gap_eV": 2.4, "stable_charges": [0], "transition_levels": []}}, "DD-RSH-CAM": {"method": {"name": "DD-RSH-CAM supercell at one k-point, with the atoms relaxed from where r²SCAN left them after a search in PBEsol, and corrected for its size, with r²SCAN's changes of energy in a larger supercell of 96 atoms, with the 4f electrons of Gd held in the core, as many as Gd³⁺ has", "program": "Our DFT code, after the semilocal runs in VASP 6.6.1, with our own scripts for the search, the relaxations and the size correction", "known_error": "As it's run here, against 16 measured levels of s and p elements on a site (13 in Si or Ge), this method was 0.10 eV off on average, or 10% of the gap (42% at worst), and mostly too high, where guessing mid-gap is 31% off. That passed our mark. It gave no value for 2 more. The tests of the method as it's run here weren't blind: the calculation, and our rules for which values count, were refined after results on those cases had been seen, though nothing was fitted to them. Any level at which the 4f shell of Gd gains or loses an electron is missing, and so is any charge that needs one."}, "values": {"host_band_gap_eV": 2.55, "stable_charges": [0], "transition_levels": []}}}, "agreement": "The functionals r²SCAN, HSE06 and DD-RSH-CAM agree that this defect stays neutral, with no donor or acceptor level. These results aren't independent: the hybrids start from r²SCAN's structures and spins, or from each other's, and try no other charge, and r²SCAN takes HSE06's band edges.", "formation_energy_from_the_elements_in_mid_gap": {"about": "The guest comes from its element at 0 K, and any atom that it replaces returns to its own, so no compound limits their chemical potentials. The Fermi level is in the middle of HSE06's gap, and each method has its own lowest charge there. The elements have r²SCAN's structures and magnetic orders in each method, but for weak moments and moves worth under 0.05 eV, and any change that r²SCAN found in a larger supercell is added in each. Unless it's noted otherwise, the r²SCAN and rev-vdW-DF2 values are VASP's, shifted by our DFT code's difference from it on single points in r²SCAN. The HSE06 value comes from the same code and supercells as its levels, with no dispersion forces. The rev-vdW-DF2 value comes from single points in VASP on r²SCAN's structures and spins, at each charge within 0.5 eV of the lowest in r²SCAN. HSE06's and rev-vdW-DF2's formation energies haven't been checked against measurements. The 4f electrons of Gd are held in the core, in the metal too, which may move all these values alike by some tenths of an eV.", "r²SCAN": {"program": "VASP, shifted towards our DFT code", "charge": 0, "energy_eV": -0.16}, "HSE06": {"program": "our DFT code", "charge": 0, "energy_eV": -0.15, "by_charge_with_fermi_level_at_valence_band_top_eV": {"0": -0.15}}, "rev-vdW-DF2": {"program": "VASP, shifted towards our DFT code", "charge": 0, "energy_eV": 0.18}, "agreement": {"on_the_sign": "they disagree", "spread_eV": 0.34, "spread_as_percent_of_the_mean_size": 208}}, "explaining_quantities": {"about": "These are for the first supercell, and the charges that came out stable, except those whose energy is only an estimate. Each functional relaxes from the last one's structure, and stops once it's predicted to gain under 8 meV more (16 in r²SCAN, after its first step), so distances may be a few hundredths of an Å off its own minimum, or still the last one's. One k-point can split bonds that should be equal, by as much as 6% for a soft centre in a narrow gap, and so a splitting of that size doesn't show a real distortion. A guest's move off its site may be false too. Orbitals are Kohn–Sham ones at the supercell's one k-point, which misses the band edges, and count from that functional's own valence-band top with no correction for the cell's charge, so they aren't transition levels. The nearest atoms needn't all be bonded.", "host_band_edges_on_r²SCAN's_structure_with_the_mean_potentials_aligned": {"r²SCAN": {"valence_band_top_eV": 0.0, "conduction_band_bottom_eV": 2.06}, "HSE06": {"valence_band_top_eV": -0.28, "conduction_band_bottom_eV": 2.12}}, "host_static_permittivity_in_r²SCAN_principal_values": [10.2, 10.2, 10.2], "r²SCAN": {"moments_and_shares": "within VASP's atomic spheres", "nearest_atoms_of_the_replaced_atom_Å": {"P": [2.38, 2.38, 2.38, 2.38]}, "by_charge": {"0": {"no_atom_moved_in_this_functional": true, "nearest_atoms_Å": {"P": [2.66, 2.67, 2.67, 2.67]}, "guest_off_its_site_Å": 0.04, "largest_move_of_a_host_atom_Å": 0.31, "the_cell's_moment_μB": 0, "highest_filled_orbital": {"eV": -0.32, "percent_on_the_guest": 14}, "lowest_empty_orbital": {"eV": 2.34, "percent_on_the_guest": 23}}}}, "HSE06": {"moments_and_shares": "Hirshfeld's and Voronoi's, in our DFT code", "nearest_atoms_of_the_replaced_atom_Å": {"P": [2.38, 2.38, 2.38, 2.38]}, "by_charge": {"0": {"nearest_atoms_Å": {"P": [2.69, 2.69, 2.69, 2.69]}, "guest_off_its_site_Å": 0.03, "largest_move_of_a_host_atom_Å": 0.32, "the_cell's_moment_μB": 0, "highest_filled_orbital": {"eV": -0.38, "percent_on_the_guest": 4}, "lowest_empty_orbital": {"eV": 2.72, "percent_on_the_guest": 7}}}}, "DD-RSH-CAM": {"moments_and_shares": "Hirshfeld's and Voronoi's, in our DFT code", "nearest_atoms_of_the_replaced_atom_Å": {"P": [2.38, 2.38, 2.38, 2.38]}, "by_charge": {"0": {"nearest_atoms_Å": {"P": [2.7, 2.7, 2.7, 2.7]}, "guest_off_its_site_Å": 0.03, "largest_move_of_a_host_atom_Å": 0.34, "the_cell's_moment_μB": 0, "highest_filled_orbital": {"eV": -0.37, "percent_on_the_guest": 4}, "lowest_empty_orbital": {"eV": 2.88, "percent_on_the_guest": 7}}}}}, "structure": {"host": {"relaxed_in": "r²SCAN", "relaxed_by": "our DFT code", "cell": {"a": 5.579}, "sites": [["In", "1a", 0, 0, 0], ["Al", "3c", 0, 0.5, 0.5], ["P", "4e", 0.261, 0.261, 0.261]], "starting_structure": "an ordered model of a disordered alloy, made by putting other elements into a structure from the Materials Project or the Crystallography Open Database and relaxing it with the learned potential PET-OMat"}, "defect_in_r²SCAN": {"supercell_vectors_Å": [[-5.579, -5.579, 5.579], [-5.579, 5.579, 5.579], [-5.579, 0.0, -11.159]], "the_16_nearest_atoms_from_the_guest_by_charge_Å": {"0": [["P", 1.68, 1.45, 1.47], ["P", -1.66, 1.45, -1.5], ["P", -1.63, -1.54, 1.45], ["P", 1.63, -1.52, -1.47], ["In", 0.02, 2.79, 2.8], ["In", 0.0, 2.79, -2.83], ["Al", -2.85, -0.06, 2.81], ["In", 0.02, -2.87, 2.8], ["Al", -2.86, 2.81, -0.02], ["Al", 2.86, -0.06, -2.83], ["In", -0.01, -2.86, -2.82], ["Al", 2.88, 2.81, 0.0], ["Al", 2.88, -0.04, 2.83], ["Al", -2.86, -0.04, -2.86], ["Al", -2.86, -2.9, 0.0], ["Al", 2.87, -2.89, -0.02]]}}}, "notes": {"on all the methods": ["Charges from +4 to −2 were calculated, in a supercell of 48 atoms whose images lie 9.7 Å apart. There, at one mean-value k-point, away from Γ, VASP relaxed 47 defect structures with PBEsol, and then, with r²SCAN, the best at each charge that the defect held. A relaxation stops, often at its first step in the second functional, once it is predicted to gain under 4 meV more in the first or 8 meV in the second (16 after its first step), and that gain is counted. One that runs out of steps may have up to 50 meV left. The size correction (after Kumagai and Oba) uses a static permittivity of 10.2. Of the structures in PBEsol, 20 began from random distortions, at charges of +1, 0 and −1, and seven of these came to no usable end. Where PBEsol left other forms near the best there, the lowest few were relaxed in r²SCAN too. Last, one in PBEsol began from the best structure of a nearby charge. That stage found no clearly lower state that is counted.", "The 4f electrons of Gd are held in the core, so any band edge, level or trapping that they would bring is left out.", "An electron that might trap itself beside it wasn't sought.", "Only the nearest neighbours are listed, so longer bonds may be left out.", "Every value leaves out spin–orbit coupling, which in r²SCAN narrows the host's gap by 0.04 eV (2%).", "The host was relaxed with its symmetry kept. On a coarser k-mesh that both codes took, VASP's gap with the supercell's PAW files differs from our DFT code's in HSE06 by +0.001 eV (+0.1%), and in DD-RSH-CAM by +0.004 eV (+0.1%).", "DD-RSH-CAM's share of exact exchange comes from the electronic permittivity in r²SCAN, and wasn't made self-consistent. Fitted to the screening in the random-phase approximation on r²SCAN's bands, its inverse range is 1.23 Å⁻¹.", "The search can still miss a lower structure. In 91 settled defects of a random sample, twelve further random starting structures at each charge that they held lowered the least energy at some Fermi level by over 0.1 eV in 11, in r²SCAN's first supercell. The median of those falls was 0.4 eV (17% of the gap), and the largest 1.9 eV. Counting unstable charges too, 27 of 424 states fell by over 0.1 eV. This record's values include no such further random structures.", "To scale any error here, 0.1 eV is 4.2% of this crystal's gap in HSE06. The tests and other runs of ours that the methods' notes cite mostly used earlier builds of the programs."], "on r²SCAN": ["Aligned by the mean electrostatic potential, HSE06's valence-band top lies 0.28 eV below r²SCAN's, and its conduction-band bottom 0.06 eV above r²SCAN's, whose gap is 2.06 eV with the supercell's settings. Unless it is said below, a deep level stays put while those edges move, so its depth changes by that edge's shift.", "With r²SCAN, VASP also relaxed the states that are stable or nearly so in a larger supercell, of 96 atoms whose images lie 13.7 Å apart, and corrected them likewise. That changed their energies by +0.04 eV at 0. The results include those changes, while the structures are the first cell's. Any other charge takes the change of the nearest one that was repeated. Counting from the valence-band top, the first cell alone gave no level in the gap.", "The defect is neutral at every Fermi level, with no level in the gap. No positive state was found to be stable in the gap (though the crossing (+1/0) lies only 0.39 eV inside the valence band). No negative state was found to be stable in the gap (though the crossing (0/−1) lies only 0.37 eV inside the conduction band).", "At a charge of 0, it has 4 P at 2.67 Å, where Al had 4 P at 2.38 Å.", "These energies put the crystal 12 meV per atom above its competing phases of other formulas, which is within the functional's error, so it is taken as level with them, which narrows the chemical potentials' range or fixes them.", "These numbers aren't settled, and are only for information. With the Fermi level at the valence-band top, the formation energy came out at 5.24 eV at a charge of +4.", "With the Fermi level at the valence-band top, the formation energy is 3.97 eV at a charge of +3 and 3.48 eV at +2. By these runs those charges are never stable, and in a larger cell the defect may not keep them.", "The supercell's shape and volume were held, and the strain around this Gd reaches its images, so the formation energies may be too high or too low.", "At a charge of +1, −1 and −2, where it isn't stable, the last carriers may be the band's own, which only so small a cell holds near the defect. HSE06 often makes so wide a gap too narrow, by a few tenths of an eV or, in the widest, by over 2 eV, so levels may lie further from one edge or both than is given, and one just inside the true gap may be missed. The edges' error also passes into the formation energies of charged states, and of those with a shallow or localised carrier.", "The chemical potentials rest on energies at 0 K in r²SCAN, by our DFT code, of the elements, the host and any competing phases, each relaxed within its symmetry and searched for lower magnetic states in small cells. Those phases were picked from lists of known and predicted crystals by earlier calculations and learned potentials' estimates, so one may have been missed. Unmeasured cells that seem to be only the host with a little of the guest weren't counted.", "The formation energy depends only on the difference between the two chemical potentials, and other pairs may give the same.", "In our DFT code's runs too the 4f electrons of Gd were held in the core, which can put a potential that is counted from the metal some tenths of an eV off."], "on HSE06": ["Our DFT code then relaxed the perfect cell and seven of the defect's structures in HSE06, on the same lattice. The perfect cell's atoms moved by up to 0.01 Å, which gained 0.00 eV, and the defect's structures were given the same moves beforehand. The valence-band top and the gap of 2.40 eV are HSE06's by our DFT code for the crystal's own cell, whose atoms were relaxed likewise, but on a k-mesh and with its symmetry kept. That hardly changed the gap.", "At each structure's end our DFT code searched for a lower electronic state, with the net spin free. The atoms were held in that search, so it can miss a state that is lower only once they have moved. For the states that count it found none more than 0.03 eV lower.", "With r²SCAN, VASP also relaxed the states that are stable or nearly so in a larger supercell, of 96 atoms whose images lie 13.7 Å apart, and corrected them likewise. That changed their energies by +0.04 eV at 0. HSE06 wasn't run in that cell, and its energies at those charges are given the same changes. Any other charge takes the change of the nearest one that was repeated.", "The defect is neutral at every Fermi level, with no level found in the gap. No positive state was found to be stable in the gap (though the crossing (+1/0) lies only 0.26 eV inside the valence band). No negative state was found to be stable in the gap (though the crossing (0/−1) lies only 0.30 eV inside the conduction band).", "Counting from the valence-band top, the study from r²SCAN's energies, in the same gap, has no level in the gap.", "At a charge of 0, it has 4 P at 2.69 Å, where Al had 4 P at 2.38 Å.", "The defect's own relaxation in HSE06 gained 0.03 eV at +4, 0.04 eV at +3, 0.04 eV at +2, 0.03 eV at +1, 0.01 eV at 0, 0.01 eV at −1 and 0.01 eV at −2.", "HSE06 often makes so wide a gap too narrow, by a few tenths of an eV or, in the widest, by over 2 eV, so levels may lie further from one edge or both than is given, and one just inside the true gap may be missed."], "on DD-RSH-CAM": ["Our DFT code then relaxed the perfect cell and seven of the defect's structures in DD-RSH-CAM, on the same lattice. The perfect cell's atoms hardly moved. The valence-band top and the gap of 2.55 eV are DD-RSH-CAM's by our DFT code for the crystal's own cell, whose atoms were relaxed likewise, but on a k-mesh and with its symmetry kept. That hardly changed the gap. DD-RSH-CAM's share of exact exchange falls from 100% at short range to 13% at long range, which is the inverse of the crystal's electronic permittivity, and is half way between at 0.4 Å.", "At each structure's end our DFT code searched for a lower electronic state, with the net spin free. The atoms were held in that search, so it can miss a state that is lower only once they have moved. For the states that count it found none more than 0.03 eV lower.", "With r²SCAN, VASP also relaxed the states that are stable or nearly so in a larger supercell, of 96 atoms whose images lie 13.7 Å apart, and corrected them likewise. That changed their energies by +0.04 eV at 0. DD-RSH-CAM wasn't run in that cell, and its energies at those charges are given the same changes. Any other charge takes the change of the nearest one that was repeated.", "The defect is neutral at every Fermi level, with no level found in the gap. No positive state was found to be stable in the gap (though the crossing (+1/0) lies only 0.15 eV inside the valence band). No negative state was found to be stable in the gap (though the crossing (0/−1) lies only 0.20 eV inside the conduction band).", "Counting from the valence-band top, the study from r²SCAN's energies, in HSE06's gap of 2.4 eV, has no level in the gap.", "At a charge of 0, it has 4 P at 2.70 Å, where Al had 4 P at 2.38 Å.", "The defect's own relaxation in DD-RSH-CAM gained 0.03 eV at +4, 0.03 eV at +3, 0.03 eV at +2, 0.02 eV at +1, 0.01 eV at 0, 0.01 eV at −1 and 0.01 eV at −2."]}, "run_times": ["HSE06 single point, with a search for lower states, in our DFT code (48 atoms): 98 s on 8 vCPUs (AMD EPYC).", "HSE06 relaxation, with a search for lower states, in our DFT code, 8 runs (48 atoms): 95 to 852 s each on 8 vCPUs (AMD EPYC, Intel Xeon).", "HSE06 band edges of the host in our DFT code, 2 runs (8 atoms): 6 s each on 16 vCPUs (AMD EPYC).", "HSE06 relaxation of the host's own cell in our DFT code (8 atoms): 13 s on 8 vCPUs (AMD EPYC).", "DD-RSH-CAM single point, with a search for lower states, in our DFT code (48 atoms): 145 s on 8 vCPUs (AMD EPYC).", "DD-RSH-CAM relaxation, with a search for lower states, in our DFT code, 8 runs (48 atoms): 62 to 864 s each on 8 vCPUs (AMD EPYC, Intel Xeon).", "DD-RSH-CAM band edges of the host in our DFT code, 2 runs (8 atoms): 11 to 24 s each on 16 vCPUs (Intel Xeon).", "DD-RSH-CAM relaxation of the host's own cell in our DFT code (8 atoms): 36 s on 8 vCPUs (Intel Xeon).", "HSE06 single point of a reference in our DFT code, 2 runs (1 to 2 atoms): 11 to 19 s each on 8 vCPUs (AMD EPYC).", "r²SCAN single point, with a search for lower states, in our DFT code, 2 runs (48 atoms): 57 to 63 s each on 8 vCPUs (Intel Xeon).", "r²SCAN single point of a reference in our DFT code, 2 runs (1 to 2 atoms): 3 to 4 s each on 8 vCPUs (AMD EPYC)."]}